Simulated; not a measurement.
{"formula": "Ag4MnCl6F", "space_group": "F-43m", "property": "magnetic ordering temperature, exchange couplings and magnons", "method": {"name": "r²SCAN linear response, with a classical Monte Carlo", "program": "The DFT code and UppASD 6.0.2"}, "notes": ["The spins are turned slightly, with all the electrons free to relax, and the energy is mapped on E = −Σ J e·e over pairs of unit vectors, so a positive J favours parallel spins.", "The response leaves out the U with which the crystal was relaxed.", "The Curie–Weiss temperature is much rougher than an ordering temperature, and can have the wrong sign where couplings compete.", "A coupling's neighbours are the number of such pairs that an atom of its first site has, on average.", "The remaining notes are on the crystal's structure and ground state.", "r²SCAN+U+rVV10 can choose the wrong magnetic order, or give one to a crystal that really has none."], "caution": "Some of these results are doubtful; see the notes after them.", "values": {"curie_temperature_K": 201, "mean_field_temperature_K": 249, "curie_weiss_temperature_K": 249, "model_keeps_the_order": true, "magnon_bandwidth_meV": 43, "spin_wave_stiffness_meV_Å2": 328, "exchange_stiffness_pJ_per_m": 1.7, "mean_spins_with_what_they_induce_μB": {"Mn": 4.0}, "chief_couplings": [{"pair": "Mn–Mn", "distance_Å": 7.67, "neighbours": 12, "J_meV": 5.28}, {"pair": "Mn–Mn", "distance_Å": 13.28, "neighbours": 24, "J_meV": 0.02}, {"pair": "Mn–Mn", "distance_Å": 15.33, "neighbours": 12, "J_meV": 0.06}]}, "structure": {"cell": {"a": 10.841}, "sites": [["Ag", "16e", 0.3725, 0.3725, 0.3725], ["Mn", "4a", 0, 0, 0], ["Cl", "24f", 0.2267, 0, 0], ["F", "4c", 0.25, 0.25, 0.25]], "relaxed_in": "r²SCAN+U+rVV10 (U = 1.7 eV on Mn)", "starting_structure": "a calculated one, made by putting other elements into a structure from the Materials Project or the Crystallography Open Database and relaxing it with the learned potential PET-OMat"}, "ground_state": {"method": "r²SCAN+U+rVV10", "program": "dft", "energy_above_hull_meV_per_atom": 193, "magnetic_order": "ferromagnetic"}, "notes_on_the_results": {"notes": ["An oxide or a halide without a gap is often a false metal, whose couplings can be far from the real crystal's.", "In this calculation it is a metal.", "All of one atom's couplings add up to: Mn +64.4 meV. The model fades them out between 12 and 24 Å, and each sum is of the faded ones, though the chief couplings are given whole.", "In the model this order is stable against every small turn, so no spiral, canting or other order lies lower.", "The magnons are from linear spin-wave theory without anisotropy. The higher magnons would be broadened by the electrons' spin flips.", "The response is on a k-mesh of 343 points, with a smearing of 0.1 eV.", "A metal's distant couplings converge slowly. In our test on 142 metals of up to 16 atoms, by the force theorem, a k-mesh 1.5 times as fine, with the couplings faded out by 36 Å, changed the mean-field temperature by a median 1%. It changed those stiffnesses and magnon speeds that we would give as values by a median 3%, and one in ten by over 14%, and it reversed the order's stability against small turns in 9 of the metals.", "The remaining notes are on the crystal's structure and ground state.", "The Mn ions lie on a symmetry axis and, by a rough count from the net moment, may have their d level partly filled. Uniform strains that split it led to no clearly lower state, but no run started from a Jahn–Teller distortion that alternates from ion to ion. So r²SCAN+U+rVV10 could have missed a gap that needs such a distortion, or an order of the orbitals or charges.", "The ground state's Fermi level lies about 0.2 eV below a gap of about 2.2 eV, with 1 hole between them for every 12 atoms.", "The crystal comes out as a metal with its U, which suits insulators: a U favours moments, and an order of charges or orbitals that would open a gap can be missed."]}, "run_times": {"this_property": ["r²SCAN single point (12 atoms, 4×4×4 k-mesh, spin-polarised, light settings): 32 s on 4 vCPUs (Intel Xeon).", "r²SCAN single point with exchange couplings (12 atoms, 7×7×7 k-mesh, spin-polarised): 9.3 min on 8 vCPUs (Intel Xeon).", "UppASD, classical Heisenberg Monte Carlo temperature scan with the model's ground state and spin waves (1 spin and 88 couplings per cell, supercells of some thousands of spins): 1.8 min on 2 vCPUs (AMD EPYC).", "Together these used 80 vCPU-minutes."]}}